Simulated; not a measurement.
{"formula": "NaO3", "space_group": "Imm2", "property": "magnetic ground state among collinear orders", "method": {"name": "r²SCAN", "program": "dft", "known_error": "On insulators without a U in our tests, it told rightly whether a magnet has a net moment or is an antiferromagnet in 124 of 135, missed measured ordered moments by 0.4 μB on average, and gave an order to 9 of 22 that really have none. Its competing phases and elements may have used one too. Put on one zero, their energies agreed within 0.13 meV per atom in nine of ten, but about one magnetic run in fifty ended in another state."}, "notes": ["The moments are spins alone, and a site's is that within a sphere whose radius is about 0.4 of its atom's shortest bond.", "A label such as O1 counts that element's sites, in the structure's order."], "caution": "Some of these results are doubtful; see the notes after them.", "structure": {"cell": {"a": 3.433, "b": 5.307, "c": 5.684}, "sites": [["Na", "2a", 0, 0, 0], ["O", "2a", 0, 0, 0.4871], ["O", "4d", 0, 0.21, 0.6186]], "relaxed_in": "r²SCAN", "starting_structure": "a measured one from the Crystallography Open Database"}, "values": {"magnetic_order": "antiferromagnetic", "kind_of_order_is_decided_in_this_method": true, "net_moment_μB_per_formula_unit": 0.0, "site_moments_μB": {"O1": [0.3, -0.3], "O2": [0.18, -0.18]}, "list_of_orders": [{"order": "the ground state's order (spins opposed in all of the O2–O2 pairs at 3.05 Å, half of the O1–O2 pairs at 3.11 Å and all of the O1–O1 pairs at 3.51 Å)", "energy_meV_per_magnetic_atom": -5.0}, {"order": "spins opposed in none of the O2–O2 pairs at 3.05 Å, half of the O1–O2 pairs at 3.11 Å and all of the O1–O1 pairs at 3.51 Å", "energy_meV_per_magnetic_atom": -4.8}, {"order": "spins opposed in all of the O2–O2 pairs at 3.05 Å, half of the O1–O2 pairs at 3.11 Å and none of the O1–O1 pairs at 3.51 Å", "energy_meV_per_magnetic_atom": -0.2}, {"order": "parallel spins", "energy_meV_per_magnetic_atom": 0}]}, "ground_state": {"method": "r²SCAN", "program": "dft", "energy_above_hull_meV_per_atom": 31}, "notes_on_the_results": {"notes": ["By their coarse meshes of k-points, the list's energies can be several meV off.", "Spins are parallel out to 2.23 Å, and opposed in all of the O2–O2 pairs at 3.08 Å and in half of the O1–O2 pairs at 3.11 Å.", "This is the lowest state found from seven collinear starts. The list's distances and energies, per O, are from rougher runs with fewer k-points, on the structure relaxed from parallel spins. With the two compared states relaxed and with the full k-points, this state lies 5.7 meV per O below parallel spins. The list leaves out further states, from +0.3 up.", "Where a spin is spread over several atoms, as here, the gap in r²SCAN was typically about half of HSE06's in our tests."]}}